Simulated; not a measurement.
{"formula": "Rb2In2B2P4O16(OH)2", "space_group": "P-1", "property": "large polarons", "method": {"name": "r²SCAN, by Fröhlich's model and Feynman's solution of it, from the band masses, the Born charges and the vibrations at Γ", "program": "dft", "known_error": "In our tests on six simple semiconductors and halides, the electrons' coupling lay within 20% of the value that follows from measurements in five (listed by Devreese, arXiv:cond-mat/0004497) and was half of it in CuCl (whose measured phonon we took from memory), and holes, edges of d or f bands and compounds of Pb, Bi or Po weren't tested."}, "notes": ["Spin–orbit coupling is left out. Where an edge is made of the levels of In, other than s levels, it can change that carrier's mass severalfold, and the other values change with the mass.", "Masses are in electron masses, at the polar phonons' energy from each band edge, and α is the Fröhlich coupling. The model leaves out short-range forces, which can trap a carrier whatever its α.", "Here k is in the reciprocal vectors of the cell that is given.", "The remaining notes are on the crystal's structure and ground state.", "The gap in r²SCAN is typically 20 to 30% too narrow, by our tests."], "caution": "Some of these results are doubtful; see the notes after them.", "structure": {"cell": {"a": 5.342, "b": 8.405, "c": 8.461, "alpha": 87.72, "beta": 80.11, "gamma": 86.92}, "sites": [["Rb", "2i", 0.2232, 0.3288, 0.1173], ["In", "2i", 0.2192, 0.8116, 0.2055], ["H", "2i", 0.0961, 0.8771, 0.5284], ["B", "2i", 0.3912, 0.7278, 0.5632], ["P", "2i", 0.284, 0.9345, 0.8092], ["P", "2i", 0.3087, 0.4186, 0.6943], ["O", "2i", 0.0363, 0.9844, 0.7453], ["O", "2i", 0.0633, 0.3602, 0.7906], ["O", "2i", 0.2197, 0.808, 0.4628], ["O", "2i", 0.2248, 0.818, 0.9532], ["O", "2i", 0.2508, 0.5979, 0.6566], ["O", "2i", 0.3729, 0.3304, 0.5334], ["O", "2i", 0.4264, 0.075, 0.8469], ["O", "2i", 0.4617, 0.841, 0.6728], ["O", "2i", 0.4697, 0.5991, 0.2132]], "relaxed_in": "r²SCAN", "starting_structure": "a measured one from the Crystallography Open Database"}, "values": {"electron_frohlich_coupling": 2.73, "electron_polaron_binding_meV": 177, "electron_polaron_mass_m_e": 1.1, "hole_frohlich_coupling": null, "hole_polaron_binding_meV": null, "hole_polaron_mass_m_e": null, "mean_longitudinal_polar_phonon_meV": 62}, "ground_state": {"method": "r²SCAN", "program": "dft", "energy_above_hull_meV_per_atom": 0, "magnetic_order": "none"}, "notes_on_the_results": {"notes": ["ε∞ is 2.59 and ε₀ is 6.00, and 1/ε∞ − 1/ε₀, as a mean over directions, is 0.219. The longitudinal polar modes that screen most lie between 22 and 151 meV. One mean stands for them only roughly.", "Electrons, at Γ: the conductivity mass is 0.60, and α uses ⟨√m⟩² = 0.61. Summed over the polar modes, α is 2.73, and with a mean phonon of 63 meV the length √(ħ/2mω) is 10.0 Å. The polaron is bound by 177 meV, and its mass is 1.1.", "Holes, at the zone-boundary point k = (0, 0, 0.5): the conductivity mass is 5.6, and α uses ⟨√m⟩² = 7.7. Summed over the polar modes, α is 9.73, and with a mean phonon of 63 meV the length √(ħ/2mω) is 2.8 Å. The polaron is bound by 811 meV, and its mass is 2400. With the band's anisotropy, the coupling is taken to add to the polaron's mass as α = 13.11 would in a round band. By direction and band, the masses run from about 2.6 to 43 or more, so one mass stands for them only roughly. The polaron's binding and mass are unsure, since so strongly coupled a carrier may well trap itself and hop, which a large polaron's model doesn't describe. None of these numbers for the holes counts as a value, since in r²SCAN another valley at the zone-boundary point k = (0, 0.5, 0), or a flat stretch of the band, lies within 0.05 eV of their edge, and the model leaves that out."]}, "run_times": {"this_property": ["r²SCAN DFPT Γ-point phonons, permittivity and Born charges with their ground state (30 atoms, 32 k-points, further k-points of its own for the field's response): 84 s on 16 vCPUs (AMD EPYC).", "r²SCAN single point with band energies, 4 runs (30 atoms, 32 k-points): from 9 s (bands at 7 k-points) to 25 s (bands at 189 k-points) on 16 vCPUs (Intel Xeon), summing to 68 s.", "Together these used 41 vCPU-minutes."]}}